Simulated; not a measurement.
{"material": "amorphous SiO₂/largely crystalline HfO₂ with an oxide layer of 50% B and 50% Mg", "family": "dipole layers between amorphous silica and largely crystalline hafnia", "design": {"dopant": "Mg", "codopant": "B", "share": 50}, "added_cations_1e14_per_cm2": {"B": 3.63, "Mg": 3.63}, "method": "Learned potentials made this structure. NEP89 quenched the two films, and PET-MAD relaxed them, and then, with every mass set to 25 u, melted the middle of the stack at 5000 K, held it at 3200 K for 4.5 ps, cooled it to 1400 K in 9 ps and then to 100 K, and relaxed it. r²SCAN at 500 eV (PAW, Γ point, dipole correction) then relaxed it for up to 12 steps, towards 0.12 eV/Å. Atoms tagged 0 stayed where the potentials put them, and those tagged 2 moved as one body. The undoped stacks' and crystalline oxides' values were calculated beforehand in the DFT code, with the same PAW files. A threshold shift is the vacuum step of a blank, which is the same stack with a layer of HfO₂, less this stack's.", "check_against_measurements": "This method missed its check: for six elements, differences between mean shifts were 0.32 V off, where 0.25 was allowed and predicting no change gives 0.44. That supports a large change's direction, and not its size. The other quantities are unchecked.", "limits": "There is no silicon channel, gate metal or fixed charge, and the layer was put at the interface by hand. The potentials have no explicit long-range electrostatics. PET-MAD's energies favour large dipoles more than r²SCAN's do, so it probably exaggerates differences between layers. The slab's free faces can set its gap. The melt's height is fixed by an assumed volume for each oxide, which the added thickness mostly repeats.", "note": "This is one small glass. Its step scatters from glass to glass by 0.6 to 1.2 V, depending on the layer, so only the mean of many is a prediction. A state's shares are as the DFT code divides it among the atoms, and another division would give other shares.", "zero_of_the_shifts": "The blank only adds HfO₂ to HfO₂, which should shift nothing, yet its vacuum step lies 0.26 ± 0.05 V from that of the stack with no layer, for an unknown cause. So the zero of these shifts is unsure by about that much, and those from the blank were mostly more negative than the measured ones. This layer's mean shift is negative from the blank and positive from the stack with no layer, so the calculation doesn't show which way it moves a threshold.", "threshold_shift_of_all_cells_V": {"mean": -0.23, "standard_error": 0.079, "cells": 127, "mean_from_the_stack_with_no_layer": 0.039}, "r2SCAN": {"vacuum_step_hafnia_less_silica_eV": -0.602, "slab_gap_eV": 4.035, "highest_filled_state_shares": {"O": 0.96, "Si": 0.0, "Hf": 0.04, "B": 0.0, "Mg": 0.0}, "lowest_empty_state_shares": {"O": 0.41, "Si": 0.03, "Hf": 0.48, "B": 0.06, "Mg": 0.02}, "threshold_shift_V": -0.364, "largest_force_left_eV_per_angstrom": 0.06, "dopants": {"B": {"effective_coordination_number": 2.82, "oxygen_bond_angstrom": 1.366, "share_of_its_oxygens_on_Si": 0.18, "share_of_its_oxygens_on_Hf": 0.82}, "Mg": {"effective_coordination_number": 3.76, "oxygen_bond_angstrom": 1.979, "share_of_its_oxygens_on_Si": 0.54, "share_of_its_oxygens_on_Hf": 0.46}}, "Si_O_Si_bridges": 41, "oxygens_on_one_Si": 14, "O_O_bonds": 0}, "HSE06_on_that_structure": {"vacuum_step_hafnia_less_silica_eV": -0.659, "slab_gap_eV": 5.155}, "structure_from_the_learned_potentials": {"cell_angstrom": [10.5, 10.5, 28.0], "elements": "O Si Si Si O O O Si O O O O O O O Si O O Si Si O O Si O O Si O O Si O Si O Si O Si O O O Si O O O O O Si Si O O O Si O O O O Si O O Si O O O O O Si O Si O Si Si Si O O O O Hf O O O Hf Hf O Hf O Hf Hf O O Hf O O O O Hf O O O O Hf Hf O O O Hf O O Hf O O O O Hf O Hf Hf O O Hf Hf Hf O O O O O O O O O Hf O O Hf Hf Hf Hf O O O O Hf O O O O B O Mg O O O O O Mg O O O B Mg Mg O B B", "tags": "000101011001010100111011011100010111100000010000100101010111101011000101121212111112222212121112122222221121222112121211212212111121221211222111111111111111111111", "positions_angstrom": [[7.743, 0.365, 5.439], [9.655, 6.299, 8.058], [7.18, 1.645, 6.314], [8.352, 6.68, 10.721], [1.966, 5.513, 5.641], [2.688, 3.988, 9.543], [10.245, 7.582, 7.273], [2.007, 9.218, 10.231], [1.186, 0.034, 10.729], [6.762, 8.245, 5.245], [7.498, 1.3, 7.892], [9.374, 1.082, 10.14], [8.402, 5.485, 7.407], [5.407, 8.847, 12.768], [0.429, 5.288, 7.98], [8.017, 0.815, 11.024], [3.124, 0.401, 6.666], [3.268, 7.054, 7.404], [1.777, 3.782, 14.96], [1.8, 3.879, 10.861], [7.362, 5.421, 10.404], [9.973, 4.476, 5.688], [5.772, 5.555, 10.693], [5.708, 6.333, 12.166], [5.882, 6.712, 7.232], [0.696, 6.789, 11.774], [7.435, 7.895, 11.238], [7.241, 10.244, 10.017], [1.796, 0.036, 7.536], [5.55, 1.588, 6.115], [4.544, 6.226, 7.99], [1.141, 7.881, 10.645], [3.195, 3.532, 8.082], [9.199, 6.963, 9.415], [8.842, 0.058, 14.046], [2.27, 3.568, 16.513], [8.437, 0.137, 12.473], [1.057, 1.199, 8.43], [6.973, 10.341, 8.441], [4.412, 6.795, 5.105], [4.245, 4.676, 7.608], [9.366, 8.758, 5.254], [4.045, 2.17, 8.191], [4.934, 4.276, 11.155], [7.913, 9.271, 5.834], [8.308, 4.665, 6.01], [7.144, 5.593, 5.207], [2.264, 9.379, 8.581], [4.007, 1.613, 12.731], [2.872, 6.86, 5.826], [5.365, 10.351, 8.083], [4.912, 6.363, 9.571], [7.734, 9.245, 7.483], [3.331, 9.193, 11.169], [6.051, 6.814, 5.62], [0.75, 2.694, 10.67], [7.751, 3.126, 5.984], [6.551, 7.722, 12.622], [4.976, 8.216, 16.524], [3.394, 7.092, 12.716], [0.793, 7.265, 13.302], [1.903, 3.441, 7.07], [9.533, 6.512, 11.837], [0.908, 4.65, 6.547], [1.304, 5.356, 11.299], [3.784, 8.683, 12.661], [0.64, 10.018, 6.565], [0.274, 8.526, 6.073], [4.538, 0.976, 7.233], [0.445, 1.254, 9.957], [1.712, 7.989, 5.436], [10.022, 9.43, 14.149], [1.948, 8.114, 16.289], [2.163, 5.725, 21.073], [5.684, 1.86, 18.02], [10.136, 2.23, 20.867], [7.499, 9.3, 17.791], [2.164, 9.226, 21.076], [9.235, 2.488, 19.036], [4.167, 4.317, 17.266], [8.929, 4.895, 17.181], [7.139, 5.617, 18.487], [0.192, 4.032, 14.882], [3.63, 9.224, 22.474], [6.294, 0.481, 21.372], [7.409, 2.232, 21.074], [4.881, 5.73, 20.889], [6.294, 7.479, 21.372], [10.1, 9.496, 17.375], [4.924, 0.478, 22.846], [0.669, 7.697, 19.151], [7.74, 3.981, 22.89], [9.116, 8.935, 19.03], [5.674, 5.904, 16.881], [8.698, 6.934, 18.797], [7.406, 9.231, 21.077], [3.493, 8.974, 18.543], [3.629, 2.224, 22.474], [8.886, 2.229, 22.454], [10.179, 7.48, 22.821], [7.738, 0.482, 22.889], [10.135, 5.729, 20.867], [3.628, 5.724, 22.471], [4.881, 9.23, 20.89], [6.164, 7.356, 19.199], [1.664, 9.308, 18.121], [2.481, 7.474, 22.89], [8.878, 0.519, 19.103], [2.482, 3.974, 22.889], [4.925, 7.476, 22.847], [1.05, 0.475, 21.355], [1.138, 6.016, 17.123], [8.539, 0.246, 16.805], [1.05, 3.974, 21.352], [10.24, 2.151, 17.245], [2.481, 0.474, 22.895], [9.094, 3.319, 15.817], [8.886, 5.728, 22.454], [10.319, 5.681, 18.59], [0.582, 3.821, 19.139], [10.18, 3.976, 22.822], [3.45, 6.335, 16.902], [10.177, 0.479, 22.822], [4.925, 3.978, 22.848], [2.733, 4.992, 14.463], [4.882, 2.231, 20.891], [6.067, 0.463, 19.325], [3.702, 2.548, 18.234], [5.464, 9.173, 18.484], [2.22, 0.315, 16.734], [2.164, 2.223, 21.076], [3.939, 5.209, 12.898], [1.049, 7.476, 21.352], [8.885, 9.229, 22.454], [1.799, 1.922, 17.776], [7.408, 5.73, 21.075], [2.71, 3.551, 12.198], [5.257, 3.252, 16.027], [7.74, 7.479, 22.889], [6.294, 3.98, 21.373], [10.135, 9.229, 20.867], [5.7, 4.052, 18.638], [1.267, 0.538, 19.186], [7.667, 2.093, 17.336], [2.112, 6.834, 16.729], [3.127, 9.394, 13.965], [1.336, 8.779, 14.453], [7.358, 3.708, 14.949], [7.493, 7.42, 13.831], [7.132, 2.075, 11.319], [5.334, 3.999, 13.772], [8.194, 4.129, 19.432], [9.35, 7.619, 13.651], [5.142, 0.315, 16.973], [9.273, 1.423, 14.891], [7.702, 10.086, 15.114], [2.993, 2.354, 13.061], [3.883, 9.85, 15.795], [5.535, 2.606, 12.069], [2.201, 2.386, 14.18], [6.022, 3.67, 14.915], [4.769, 6.934, 16.722]]}, "structure_after_r2SCAN": {"cell_angstrom": [10.5, 10.5, 28.0], "elements": "O Si Si Si O O O Si O O O O O O O Si O O Si Si O O Si O O Si O O Si O Si O Si O Si O O O Si O O O O O Si Si O O O Si O O O O Si O O Si O O O O O Si O Si O Si Si Si O O O O Hf O O O Hf Hf O Hf O Hf Hf O O Hf O O O O Hf O O O O Hf Hf O O O Hf O O Hf O O O O Hf O Hf Hf O O Hf Hf Hf O O O O O O O O O Hf O O Hf Hf Hf Hf O O O O Hf O O O O B O Mg O O O O O Mg O O O B Mg Mg O B B", "tags": "000101011001010100111011011100010111100000010000100101010111101011000101121212111112222212121112122222221121222112121211212212111121221211222111111111111111111111", "positions_angstrom": [[7.743, 0.365, 5.439], [9.655, 6.299, 8.058], [7.18, 1.645, 6.314], [8.355, 6.62, 10.706], [1.966, 5.513, 5.641], [2.643, 3.982, 9.513], [10.245, 7.582, 7.273], [2.007, 9.171, 10.22], [1.191, -0.01, 10.723], [6.762, 8.245, 5.245], [7.498, 1.3, 7.892], [9.366, 1.0, 10.058], [8.402, 5.485, 7.407], [5.397, 8.689, 12.777], [0.429, 5.288, 7.98], [8.029, 0.745, 10.969], [3.124, 0.401, 6.666], [3.268, 7.054, 7.404], [1.726, 3.564, 14.79], [1.772, 3.806, 10.826], [7.37, 5.371, 10.345], [9.973, 4.476, 5.688], [5.782, 5.485, 10.646], [5.721, 6.194, 12.149], [5.882, 6.712, 7.232], [0.71, 6.712, 11.757], [7.439, 7.811, 11.274], [7.22, 10.176, 10.003], [1.796, 0.036, 7.536], [5.55, 1.588, 6.115], [4.544, 6.226, 7.99], [1.14, 7.829, 10.642], [3.195, 3.532, 8.082], [9.19, 6.971, 9.406], [8.806, -0.137, 13.92], [2.207, 3.3, 16.334], [8.472, -0.003, 12.351], [1.057, 1.199, 8.43], [6.973, 10.341, 8.441], [4.412, 6.795, 5.105], [4.245, 4.676, 7.608], [9.366, 8.758, 5.254], [4.045, 2.17, 8.191], [4.947, 4.184, 11.037], [7.913, 9.271, 5.834], [8.308, 4.665, 6.01], [7.144, 5.593, 5.207], [2.264, 9.379, 8.581], [4.01, 1.44, 12.558], [2.872, 6.86, 5.826], [5.365, 10.351, 8.083], [4.92, 6.354, 9.568], [7.734, 9.245, 7.483], [3.359, 9.107, 11.106], [6.051, 6.814, 5.62], [0.698, 2.647, 10.652], [7.751, 3.126, 5.984], [6.55, 7.573, 12.644], [4.934, 7.93, 16.319], [3.374, 6.958, 12.589], [0.798, 7.122, 13.297], [1.903, 3.441, 7.07], [9.548, 6.398, 11.793], [0.908, 4.65, 6.547], [1.325, 5.278, 11.302], [3.78, 8.545, 12.588], [0.64, 10.018, 6.565], [0.274, 8.526, 6.073], [4.538, 0.976, 7.233], [0.436, 1.199, 9.945], [1.712, 7.989, 5.436], [9.961, 9.228, 14.068], [1.883, 7.837, 16.143], [2.078, 5.433, 20.882], [5.617, 1.595, 17.872], [10.052, 1.938, 20.676], [7.443, 9.01, 17.59], [2.079, 8.934, 20.885], [9.158, 2.209, 18.856], [4.094, 4.043, 17.103], [8.877, 4.642, 16.989], [7.074, 5.338, 18.297], [0.141, 3.806, 14.687], [3.545, 8.932, 22.282], [6.209, 0.189, 21.18], [7.324, 1.94, 20.883], [4.797, 5.438, 20.698], [6.209, 7.187, 21.181], [10.04, 9.221, 17.194], [4.84, 0.186, 22.655], [0.611, 7.405, 18.967], [7.655, 3.689, 22.699], [9.04, 8.645, 18.84], [5.618, 5.617, 16.679], [8.631, 6.646, 18.622], [7.322, 8.939, 20.886], [3.449, 8.706, 18.311], [3.545, 1.932, 22.282], [8.802, 1.937, 22.263], [10.094, 7.188, 22.63], [7.654, 0.19, 22.698], [10.05, 5.437, 20.675], [3.544, 5.432, 22.28], [4.796, 8.938, 20.699], [6.09, 7.071, 19.002], [1.602, 9.019, 17.966], [2.397, 7.182, 22.699], [8.82, 0.228, 18.91], [2.397, 3.682, 22.698], [4.84, 7.184, 22.656], [0.965, 0.183, 21.163], [1.083, 5.726, 16.942], [8.471, -0.014, 16.649], [0.965, 3.682, 21.161], [10.18, 1.904, 17.075], [2.396, 0.182, 22.703], [9.06, 3.074, 15.644], [8.802, 5.436, 22.263], [10.253, 5.397, 18.411], [0.521, 3.542, 18.957], [10.095, 3.684, 22.631], [3.396, 6.059, 16.717], [10.092, 0.187, 22.631], [4.84, 3.686, 22.657], [2.679, 4.795, 14.327], [4.798, 1.939, 20.7], [6.005, 0.17, 19.143], [3.629, 2.269, 18.043], [5.422, 8.893, 18.298], [2.14, 0.027, 16.538], [2.08, 1.931, 20.885], [3.915, 5.072, 12.801], [0.964, 7.184, 21.161], [8.801, 8.937, 22.263], [1.736, 1.632, 17.585], [7.324, 5.438, 20.884], [2.749, 3.405, 12.078], [5.205, 2.98, 15.876], [7.655, 7.187, 22.697], [6.209, 3.688, 21.181], [10.05, 8.937, 20.676], [5.619, 3.789, 18.488], [1.215, 0.26, 18.997], [7.609, 1.832, 17.195], [2.056, 6.549, 16.548], [3.078, 9.244, 13.865], [1.294, 8.681, 14.405], [7.309, 3.411, 14.786], [7.486, 7.203, 13.841], [7.169, 2.014, 11.286], [5.279, 3.839, 13.668], [8.132, 3.855, 19.233], [9.347, 7.38, 13.694], [5.106, 0.06, 16.806], [9.269, 1.197, 14.768], [7.608, 9.922, 14.926], [3.0, 2.172, 12.909], [3.849, 9.597, 15.676], [5.519, 2.502, 11.954], [2.169, 2.183, 13.994], [5.971, 3.424, 14.783], [4.715, 6.651, 16.528]]}, "run_times": ["melt and quench of 2 cells with the learned potential PET-MAD, 64 runs (162 atoms): 2,674 to 4,575 s each on 4 vCPUs (AMD EPYC, Intel Xeon).", "r²SCAN relaxation, 128 runs (162 atoms): 99 to 1,332 s each on 16 vCPUs (AMD EPYC, Intel Xeon).", "HSE06 single point, 4 runs (162 atoms): 365 to 832 s each on 16 vCPUs (AMD EPYC, Intel Xeon)."]}